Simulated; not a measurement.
{"material": "amorphous Al₀.₈P₀.₂O₁.₇ on GaN", "family": "amorphous insulators on GaN and silicon carbide", "design": {"channel": "GaN", "host": "Al", "guest": "P", "share": 0.2, "nitrogen": 0}, "what": "one cell of amorphous Al₀.₈P₀.₂O₁.₇", "formula": "Al35O75P9", "method": "Quenched from the melt with the learned potential PET-MAD, which also gave the vibrations, and relaxed with its cell in r²SCAN (our DFT code). The gap with vibrations is from one snapshot, so its difference from the gap at rest is noisy. A gap is at Γ. It passes over one filled level for every 20 anions, and up to as many empty ones that are spread over fewer than ten atoms. Our DFT code is version 0.2.0, and VASP is version 6.6.1, in our patched build r10. PET-MAD gives forces in two ways, as the gradient of its energy and by a quicker direct prediction, which needn't agree with it. This cell was quenched with the gradient, and the glasses in the method's own check against measurements with the direct forces. The optical permittivity is from r²SCAN in VASP.", "check_against_measurements": {"summary": "Barriers for holes were compared with 18 photoemission values from three groups, mostly of simple oxides on GaN. A change of insulator within one group's values was 0.63 eV off, against 1.03 eV for predicting no change, but among the metal oxides alone it was hardly better than predicting no change. Barriers for electrons failed the same check (1.6 eV off, no better than no change), and oxynitrides, the interface's own dipole and the other properties are unchecked.", "properties": {"barrier for holes": {"bar": "missed, with an error in a change of 0.63 eV, where 0.5 was allowed and predicting no change gives 1.03", "least_change_taken_as_resolved": "0.65 eV"}}, "failed": {"barrier for electrons": "an error in a change of 1.63 eV, against a bar of 0.50 and 1.60 for predicting no change"}}, "known_limit": "Against 12 measured cases on GaN and SiC, ten of this method's conduction edges were within about 0.8 eV, as often high as low. MgO's was about 3 eV too low, and that of an oxide of Al and Ti 1.5 eV too high. So a change in the barrier for electrons between insulators was no better than predicting none.", "caveats": ["By our own rule, a cell is partly crystallised if its cations' strongest Bragg peak is over half a perfect crystal's. Glassy ones have 0.15 to 0.4 of it, and some lie between.", "The hybrid's gaps of these glasses can miss those of real films by about 2 eV either way. Silica's is 9.9 eV against a measured 8.9 (Afanas'ev and Stesmans, 2000), and MgO's barriers on GaN are 2.3 eV for holes and 0.1 for electrons, against a measured 1.2 and 2.8 (Supardan and colleagues, 2019)."], "quench_ps": 13.8, "partly_crystallised": false, "density_g_cm3": 2.51, "optical_permittivity_zz": 2.331, "gap_ev": {"r2scan": 4.775, "hse06": 5.865, "dielectric_dependent_pbe0": 8.445, "dielectric_dependent_pbe0_with_vibrations": 8.052}, "cations": {"Al": {"anions_around": 4.2, "median_bond_angstrom": 1.777}, "P": {"anions_around": 4.0, "median_bond_angstrom": 1.532}}, "largest_force_left_ev_angstrom": 0.03, "structure_from_learned_potential": {"lattice_angstrom": [[11.748, 0.0, 0.0], [0.0, 11.748, 0.0], [0.0, 0.0, 11.748]], "sites_fractional": [["O", 0.8076, 0.1091, 0.2184], ["Al", 0.8136, 0.7303, 0.9818], ["P", 0.0322, 0.9411, 0.6974], ["Al", 0.6017, 0.5597, 0.0253], ["P", 0.2515, 0.5996, 0.7861], ["O", 0.8527, 0.4759, 0.4515], ["O", 0.0428, 0.4705, 0.0194], ["O", 0.4411, 0.2695, 0.7712], ["O", 0.6783, 0.2484, 0.8649], ["Al", 0.0948, 0.1491, 0.8906], ["O", 0.7766, 0.7142, 0.7308], ["Al", 0.9645, 0.3436, 0.9991], ["O", 0.6301, 0.4392, 0.9405], ["O", 0.0226, 0.469, 0.2458], ["Al", 0.8005, 0.7574, 0.2467], ["Al", 0.1688, 0.8261, 0.3463], ["O", 0.2427, 0.5377, 0.2628], ["Al", 0.1031, 0.3768, 0.4906], ["O", 0.6455, 0.2455, 0.6406], ["Al", 0.8001, 0.9786, 0.2719], ["O", 0.3063, 0.8751, 0.3106], ["O", 0.9462, 0.2799, 0.134], ["O", 0.2199, 0.5975, 0.6598], ["O", 0.1714, 0.1596, 0.014], ["O", 0.4316, 0.1037, 0.3571], ["O", 0.3037, 0.9845, 0.5227], ["Al", 0.8416, 0.3385, 0.4021], ["O", 0.9924, 0.3188, 0.396], ["P", 0.7671, 0.2167, 0.6116], ["O", 0.1774, 0.7615, 0.4842], ["O", 0.7783, 0.2384, 0.4844], ["O", 0.0755, 0.5287, 0.4744], ["Al", 0.3434, 0.2073, 0.8574], ["O", 0.4621, 0.8861, 0.8338], ["O", 0.567, 0.0614, 0.776], ["O", 0.918, 0.6636, 0.8935], ["O", 0.7512, 0.9469, 0.418], ["O", 0.7063, 0.8836, 0.1945], ["Al", 0.5762, 0.6094, 0.2841], ["P", 0.0671, 0.0797, 0.3983], ["O", 0.1459, 0.6328, 0.8568], ["O", 0.8306, 0.378, 0.9444], ["P", 0.481, 0.1543, 0.2476], ["Al", 0.0483, 0.2974, 0.2526], ["Al", 0.9967, 0.8071, 0.1602], ["O", 0.838, 0.8824, 0.9521], ["Al", 0.139, 0.1716, 0.6475], ["Al", 0.3679, 0.5542, 0.1674], ["P", 0.6742, 0.7081, 0.6504], ["O", 0.6955, 0.2817, 0.0724], ["O", 0.793, 0.0895, 0.6274], ["O", 0.0812, 0.3153, 0.6325], ["O", 0.9653, 0.4949, 0.775], ["Al", 0.2603, 0.8574, 0.578], ["O", 0.2326, 0.35, 0.4293], ["O", 0.9767, 0.0554, 0.9337], ["Al", 0.9742, 0.3496, 0.7391], ["Al", 0.4291, 0.8119, 0.2565], ["O", 0.1484, 0.8929, 0.6752], ["O", 0.592, 0.984, 0.9709], ["O", 0.0161, 0.2792, 0.8696], ["O", 0.8774, 0.717, 0.1194], ["Al", 0.8494, 0.0003, 0.5224], ["Al", 0.0266, 0.5607, 0.9026], ["O", 0.5564, 0.2545, 0.2807], ["Al", 0.6051, 0.3953, 0.2654], ["Al", 0.572, 0.2107, 0.7639], ["O", 0.4047, 0.0779, 0.9124], ["O", 0.3781, 0.1916, 0.1759], ["O", 0.0401, 0.0721, 0.7172], ["O", 0.9384, 0.0716, 0.4257], ["O", 0.1888, 0.3345, 0.1881], ["O", 0.3795, 0.7895, 0.6189], ["P", 0.5057, 0.0011, 0.8744], ["O", 0.6233, 0.5028, 0.3789], ["Al", 0.3839, 0.9729, 0.4052], ["Al", 0.3456, 0.4607, 0.9594], ["O", 0.2103, 0.1743, 0.7833], ["O", 0.628, 0.5235, 0.171], ["O", 0.1255, 0.1325, 0.504], ["O", 0.569, 0.6904, 0.7223], ["O", 0.291, 0.48, 0.8219], ["Al", 0.9073, 0.6419, 0.7398], ["O", 0.4526, 0.5438, 0.0308], ["Al", 0.7467, 0.5804, 0.43], ["Al", 0.442, 0.7687, 0.7457], ["O", 0.8514, 0.2898, 0.6798], ["Al", 0.1408, 0.4918, 0.1525], ["O", 0.9957, 0.8845, 0.8136], ["Al", 0.9674, 0.5411, 0.3657], ["O", 0.5045, 0.8779, 0.3795], ["O", 0.6617, 0.817, 0.577], ["O", 0.9069, 0.8735, 0.2627], ["O", 0.1059, 0.7509, 0.2374], ["Al", 0.6383, 0.8458, 0.4319], ["O", 0.6694, 0.7181, 0.3432], ["O", 0.3457, 0.6813, 0.8194], ["Al", 0.266, 0.2382, 0.091], ["O", 0.6796, 0.6774, 0.991], ["O", 0.1079, 0.9599, 0.3766], ["O", 0.333, 0.3108, 0.9751], ["O", 0.6989, 0.6105, 0.5677], ["P", 0.7065, 0.3362, 0.9538], ["O", 0.4416, 0.6622, 0.254], ["O", 0.4308, 0.4326, 0.2492], ["Al", 0.1148, 0.6464, 0.5629], ["O", 0.7611, 0.3449, 0.2767], ["O", 0.2544, 0.5247, 0.06], ["Al", 0.7995, 0.243, 0.173], ["O", 0.8631, 0.6502, 0.3439], ["O", 0.5551, 0.0685, 0.1865], ["O", 0.035, 0.8734, 0.0284], ["Al", 0.2935, 0.4042, 0.3101], ["O", 0.086, 0.1519, 0.2918], ["P", 0.9581, 0.9281, 0.9384], ["Al", 0.5872, 0.9405, 0.1135], ["O", 0.4765, 0.8494, 0.128], ["O", 0.9429, 0.9171, 0.6075], ["O", 0.9932, 0.6839, 0.6331]]}, "structure_after_r2scan": {"lattice_angstrom": [[11.717, -0.101, -0.24], [-0.101, 11.777, -0.139], [-0.24, -0.139, 11.624]], "sites_fractional": [["O", 0.8077, 0.1087, 0.218], ["Al", 0.8113, 0.7279, 0.9743], ["P", 0.0365, 0.9431, 0.7017], ["Al", 0.5997, 0.5545, 0.0233], ["P", 0.2531, 0.5937, 0.7889], ["O", 0.8558, 0.4757, 0.4494], ["O", 0.0408, 0.4713, 0.0202], ["O", 0.4421, 0.2633, 0.7689], ["O", 0.6816, 0.2485, 0.8501], ["Al", 0.0863, 0.1513, 0.8861], ["O", 0.782, 0.7238, 0.7395], ["Al", 0.9592, 0.3447, 0.9976], ["O", 0.6193, 0.43, 0.9394], ["O", 0.0242, 0.4659, 0.2457], ["Al", 0.8001, 0.7575, 0.246], ["Al", 0.1691, 0.8259, 0.3471], ["O", 0.2457, 0.5408, 0.2653], ["Al", 0.1035, 0.3817, 0.4921], ["O", 0.6379, 0.2301, 0.6263], ["Al", 0.8019, 0.9797, 0.2725], ["O", 0.3077, 0.8716, 0.3138], ["O", 0.9433, 0.2776, 0.1303], ["O", 0.2166, 0.5938, 0.6616], ["O", 0.1619, 0.1607, 0.0149], ["O", 0.4337, 0.1029, 0.3628], ["O", 0.3145, 0.9841, 0.5304], ["Al", 0.8416, 0.3373, 0.3989], ["O", 0.9917, 0.3175, 0.3948], ["P", 0.7629, 0.2175, 0.6035], ["O", 0.1729, 0.766, 0.487], ["O", 0.7739, 0.2366, 0.4753], ["O", 0.0754, 0.5314, 0.4744], ["Al", 0.3472, 0.2057, 0.8576], ["O", 0.4617, 0.8806, 0.837], ["O", 0.563, 0.0544, 0.7729], ["O", 0.9251, 0.6662, 0.8965], ["O", 0.7544, 0.9496, 0.4184], ["O", 0.7042, 0.8819, 0.194], ["Al", 0.5773, 0.6087, 0.2857], ["P", 0.0725, 0.0806, 0.3979], ["O", 0.153, 0.6319, 0.8618], ["O", 0.8244, 0.3844, 0.9465], ["P", 0.4793, 0.1521, 0.2526], ["Al", 0.0488, 0.2961, 0.252], ["Al", 0.9932, 0.8109, 0.1607], ["O", 0.8342, 0.8795, 0.943], ["Al", 0.1381, 0.1788, 0.6508], ["Al", 0.3679, 0.5525, 0.1683], ["P", 0.6802, 0.7128, 0.6526], ["O", 0.6925, 0.271, 0.0617], ["O", 0.8026, 0.096, 0.6257], ["O", 0.076, 0.3181, 0.6319], ["O", 0.9651, 0.4989, 0.773], ["Al", 0.2625, 0.861, 0.5833], ["O", 0.2324, 0.3567, 0.433], ["O", 0.965, 0.0593, 0.9312], ["Al", 0.9693, 0.3542, 0.7353], ["Al", 0.4285, 0.8124, 0.2549], ["O", 0.1535, 0.9, 0.6809], ["O", 0.5925, 0.9887, 0.9743], ["O", 0.0078, 0.2812, 0.8658], ["O", 0.8725, 0.7205, 0.1169], ["Al", 0.8568, 0.0046, 0.5223], ["Al", 0.0307, 0.5628, 0.9047], ["O", 0.5535, 0.2561, 0.2852], ["Al", 0.6039, 0.3954, 0.2663], ["Al", 0.5696, 0.2022, 0.7532], ["O", 0.4035, 0.0743, 0.9085], ["O", 0.374, 0.1833, 0.178], ["O", 0.0423, 0.0752, 0.7238], ["O", 0.9442, 0.0713, 0.4246], ["O", 0.1896, 0.3345, 0.1907], ["O", 0.3738, 0.7812, 0.6225], ["P", 0.5046, 0.999, 0.8739], ["O", 0.6264, 0.5044, 0.3809], ["Al", 0.389, 0.9718, 0.4109], ["Al", 0.3434, 0.4538, 0.9607], ["O", 0.2093, 0.1832, 0.7874], ["O", 0.6283, 0.523, 0.1716], ["O", 0.1336, 0.1325, 0.5081], ["O", 0.5736, 0.6904, 0.7176], ["O", 0.2842, 0.4716, 0.8216], ["Al", 0.9106, 0.6463, 0.7405], ["O", 0.4506, 0.5413, 0.032], ["Al", 0.7533, 0.5822, 0.4318], ["Al", 0.445, 0.7605, 0.7479], ["O", 0.8401, 0.3031, 0.6728], ["Al", 0.1403, 0.4909, 0.1542], ["O", 0.0014, 0.8869, 0.8167], ["Al", 0.9671, 0.5406, 0.3618], ["O", 0.5083, 0.8796, 0.3809], ["O", 0.6664, 0.8197, 0.5792], ["O", 0.9072, 0.8745, 0.2667], ["O", 0.1028, 0.7494, 0.2351], ["Al", 0.6433, 0.848, 0.4327], ["O", 0.6727, 0.7197, 0.3457], ["O", 0.3564, 0.6684, 0.8225], ["Al", 0.2633, 0.2368, 0.093], ["O", 0.6785, 0.6684, 0.9818], ["O", 0.114, 0.9624, 0.3734], ["O", 0.3359, 0.3053, 0.9791], ["O", 0.7116, 0.6151, 0.5711], ["P", 0.7025, 0.3332, 0.9478], ["O", 0.4447, 0.6639, 0.2529], ["O", 0.4308, 0.4339, 0.252], ["Al", 0.1135, 0.6508, 0.5648], ["O", 0.759, 0.3445, 0.2704], ["O", 0.253, 0.5163, 0.0605], ["Al", 0.797, 0.2397, 0.1675], ["O", 0.8642, 0.649, 0.3412], ["O", 0.5536, 0.0672, 0.1926], ["O", 0.0295, 0.8843, 0.0347], ["Al", 0.2943, 0.4085, 0.3149], ["O", 0.0892, 0.1534, 0.2932], ["P", 0.953, 0.932, 0.9384], ["Al", 0.5833, 0.9405, 0.1153], ["O", 0.4697, 0.8511, 0.1255], ["O", 0.9465, 0.9182, 0.6069], ["O", 0.9938, 0.6881, 0.6344]]}, "run_times": ["r²SCAN and HSE06 on the channel's crystal in our DFT code (4 atoms): 11 s on 16 vCPUs (Intel Xeon).", "melt and quench of the insulator on the channel with PET-MAD, 10 runs (301 atoms): 725 to 1,901 s each on 16 vCPUs (AMD EPYC, Intel Xeon).", "r²SCAN relaxation of the stack in our DFT code, 10 runs (391 atoms): 341 to 1,658 s each on 16 vCPUs (AMD EPYC, Intel Xeon).", "melt, quench and vibrations of the glass with PET-MAD, on its energy's gradient, 6 runs (119 atoms): 1,978 to 2,913 s each on 4 vCPUs (Intel Xeon).", "r²SCAN relaxation of the glass in our DFT code, 6 runs (119 atoms): 115 to 256 s each on 16 vCPUs (AMD EPYC).", "levels of the glass in our DFT code, once with HSE06 and twice with dielectric-dependent PBE0, 6 runs (119 atoms): 164 to 231 s each on 16 vCPUs (AMD EPYC)."]}